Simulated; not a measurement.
{"formula": "Ca3Au2Bi2", "space_group": "Cmmm", "property": "plasma frequency and Fermi velocity", "method": {"name": "r²SCAN+rVV10", "program": "The DFT code and BoltzTraP2 26.3.1", "known_error": "In our tests on 28 metals, its plasma frequencies missed the measured ones by 13% in the median and were mostly too high, most of all in the magnets Fe and FeSn, at 1.7 and 2.6 times the measured."}, "notes": ["BoltzTraP2 interpolated the bands from 495 irreducible k-points. The sums over the Fermi surface are at 300 K, without spin–orbit coupling. The plasma frequency is Drude's, unscreened. All electrons are taken to have one mean free path λ, which isn't calculated. Correlations that make electrons heavier are left out."], "values": {"plasma_frequency_eV": 4.82, "rms_fermi_velocity_1e5_m_per_s": 8.92, "resistivity_times_mean_free_path_1e-16_ohm_m2": 20.7, "lowest_plasma_frequency_eV": 3.33, "highest_plasma_frequency_eV": 6.79, "resistivity_times_mean_free_path_along_best_axis_1e-16_ohm_m2": 12.3, "resistivity_times_mean_free_path_along_worst_axis_1e-16_ohm_m2": 33.8}, "structure": {"cell": {"a": 4.47, "b": 22.611, "c": 3.651}, "sites": [["Ca", "2a", 0, 0, 0], ["Ca", "4i", 0, 0.1702, 0], ["Au", "4j", 0, 0.2856, 0.5], ["Bi", "4j", 0, 0.4166, 0.5]], "relaxed_in": "r²SCAN+rVV10", "starting_structure": "a calculated one from the Alexandria database"}, "ground_state": {"method": "r²SCAN+rVV10", "program": "dft", "energy_above_hull_meV_per_atom": 31, "magnetic_order": "none"}, "notes_on_the_results": {"notes": ["The plasma frequency is 6.79 eV along c, 3.53 along a and 3.33 along b, with a root mean square of 4.82. On their own k-mesh, these sums have 0.29 states per eV and atom at the Fermi level.", "The resistivity times λ is 12.3 × 10⁻¹⁶ Ω m² along c, 29.4 along a and 33.8 along b, with a harmonic mean of 20.7."]}, "run_times": {"this_property": ["r²SCAN+rVV10 single point with band energies, 5 runs (7 atoms, 297 k-points): from 10 s (bands at 90 k-points) to 20 s (bands at 320 k-points) on 16 vCPUs (AMD EPYC), summing to 69 s.", "BoltzTraP2, band interpolation and Boltzmann transport, 3 runs (7 atoms, 4 bands): from 8 s (90 irreducible k-points) to 10 s (495 irreducible k-points) on 4 vCPUs (Intel Xeon), summing to 27 s.", "Together these used 20 vCPU-minutes."]}}